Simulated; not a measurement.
{"formula": "PdCu6Au", "space_group": "P4/mmm", "property": "Bader charges", "method": {"name": "r²SCAN, with Bader's analysis of the density", "program": "our DFT code", "known_error": "In our tests on over 100 crystals, our DFT code's and VASP's mean charges of an element differed by 0.01 e in the median, and by about 0.3 e at most, in perchlorates, where our DFT code's match a calculation with all the electrons."}, "notes": ["Sites are numbered by element in the order of the structure's list, and are given only where an element's atoms differ by 0.05 e or more.", "A Bader charge is not an oxidation state: in a salt it's usually smaller, and in an alloy it also counts how the atoms share the space.", "Our own script averages the atoms' charges, and gives any maximum of the density on a bond between two like atoms of a non-metal or metalloid to those atoms.", "Electrons between the atoms, as in an electride, count as an atom's unless the density has a maximum there.", "The values leave out spin–orbit coupling."], "values": {"mean_charges_e": {"Pd": -0.4, "Cu": 0.16, "Au": -0.57}, "charges_of_unlike_sites_e": {"Cu1": 0.11, "Cu2": 0.21, "Cu3": 0.16}, "mean_basin_volumes_Å3": {"Pd": 15.7, "Cu": 11.3, "Au": 17.9}}, "structure": {"cell": {"a": 3.706, "c": 7.388}, "sites": [["Pd", "1a", 0, 0, 0], ["Cu", "1c", 0.5, 0.5, 0], ["Cu", "1d", 0.5, 0.5, 0.5], ["Cu", "4i", 0, 0.5, 0.2451], ["Au", "1b", 0, 0, 0.5]], "relaxed_in": "r²SCAN", "starting_structure": "a calculated one from the Alexandria database"}, "ground_state": {"method": "r²SCAN", "program": "our DFT code", "energy_above_hull_meV_per_atom": 0, "magnetic_order": "none"}, "run_times": {"this_property": ["Our DFT code, r²SCAN single point with Bader charges (8 atoms, 968 k-points): 29 s on 4 vCPUs (AMD EPYC)."]}}